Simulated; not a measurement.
{"subject": "Diffusion of Cl along the Σ9 (111)/(-1-15)[1-10] asymmetric tilt boundary of Cu (fcc)", "series": ["Solutes and the host's own atoms diffusing along the Σ9 (111)/(-1-15)[1-10] asymmetric tilt boundary of Cu (fcc), in which the moving element changes", "Diffusion of Cl along grain boundaries of Cu (fcc), in which the boundary changes", "Diffusion of Cl along the Σ9 (111)/(-1-15)[1-10] asymmetric tilt boundary of metals, in which the host changes"], "method": "Plane-wave PAW r²SCAN, at a cutoff of 450 eV, with no spin–orbit coupling, zero-point energy, tunnelling or entropy. The periodic cell has 216 sites and one defect, 7.6 Å from its images. Its size is fixed, as are the atoms at its second boundary, 13.3 Å away on one side and 11.8 Å on the other side. The perfect crystal's cell has 108 sites, and meshes that are about as dense. A learned potential proposed the defect's forms and the hops between them, some of several atoms at once, within about 4.5 Å of the boundary. An optimiser of ours then relaxed on r²SCAN's forces the forms that might be lowest, and the forms and saddles of the lowest routes, aiming at 0.03 eV/Å, on 3 k-points and with a Gaussian smearing of 0.25 eV. Those runs had no spin. It passed by those of the host's hops that the potential, corrected by the case's DFT results, put about 0.3 eV or more under their route's top. For some lesser hop it found only a path that stays under the route's top, and no saddle. Hops in which atoms pass from site to site in a ring round the cell were left out. Each relaxed hop was traced from end to end, in steps that move no atom by more than about 1 Å, so a short one may have no points but its ends and its top. No frequencies were calculated. Each energy is a single point on 24 k-points, with a search for lower electronic states, extrapolated from a smearing of 0.15 eV. There the program solves a few k-points and interpolates to the rest, and the search's trials take a coarser mesh. The other methods are such single points on r²SCAN's deciding structures, on 24 k-points, scaled to their own volume of Cu: PBEsol (390 eV, lengths × 0.9964) and RPBE (390 eV, lengths × 1.0269). Lengths, charges and moments are r²SCAN's. A route is a chain of hops that carries Cl on without end, at least partly along the named direction, and its migration barrier is its highest point over that defect's lowest form. A guest and its vacancy or extra atom travel together, within about half the cell's width, so routes on which they part are left out. Each activation energy counts from the lowest state in its own cell, so where the boundary binds the mover it can have a higher one than the crystal and still carry more. An activation energy adds the cost of forming that defect from the lowest state of Cl in the same cell, with the host's atoms taken from or given to the perfect crystal.", "known_errors": "In random cases without a gap, a second search, twice as hard and on another potential, changed the easiest direction's value by 0.03 eV on average (2% of the mean value), and by over 0.1 eV in 4 of 32, and the other direction's by 0.02 eV on average (1% of the mean value), and by over 0.1 eV in 3 of 32. In tests, mostly of metals' grain boundaries, a new search in a cell of about twice the area changed the easiest direction's value by 0.15 eV on average (8% of the mean value), and by over 0.1 eV in 7 of 12, and the other direction's by 0.13 eV on average (6% of the mean value), and by over 0.1 eV in 3 of 11. One ordered boundary or interface at 0 K isn't a real one, which is more disordered and has many routes.", "lab_check": "This sort missed its lab check, of activation energies in metals. Differences between guests in one metal were off by 0.41 eV, or 148% of their measured size. Differences between metals' self-diffusion were off by 0.50 eV, or 54% of their measured size. Most guests' measurements are of the triple product, which includes segregation, and were compared with the route's top over the guest in the perfect crystal. The median of three of our higher-energy boundaries stood for a polycrystal. Each was taken in its easiest direction, though a real polycrystal needs the harder ones too.", "clean_boundary": {"method": "r²SCAN", "crystal": "fcc", "sigma": 9, "disorientation_deg": 38.94, "energy_J_m2": 0.731, "excess_volume_A": 0.14, "work_of_separation_J_m2": 2.71, "roomiest_hole_radius_A": 1.91, "roomiest_hole_radius_in_the_bulk_A": 1.79, "repeat_in_coincidence_cells": 2, "found_by": "A search of 11,649 trials on interatomic potentials, ranked by the learned PET-MAD, varied the grains' slide, the boundary's number of atoms and its repeat, at the crystal's composition. r²SCAN relaxed the lowest candidates, and this is the lowest of those that ended soundly, or the simplest that ties with it. Another form lies within 3% of its energy. A candidate whose thin grains transformed to their middles fell lower, so this form is metastable in this cell."}, "doubts": ["Some of these results are doubtful; see the notes after them."], "in_the_perfect_crystal": [{"defect": "Cl on a site", "searched": {"PET-MAD": {"starts": 5, "forms": 1}, "r²SCAN": {"forms": 1}}, "forms": [{"form": "A", "Cl": {"neighbours_A": {"Cu": [2.6, 2.6, 2.6, 2.61, 2.61, 2.61, 2.61, 2.62, 2.62, 2.62, 2.62, 2.62]}, "next_atom_beyond_those_A": 3.58, "Voronoi_volume_A3": 12.6, "from_the_nearest_Cu_site_A": 0.01, "Bader_charge_e": -0.61}, "over_the_lowest_form_eV": {"r²SCAN": 0.0}}], "lowest_form_over_the_lowest_state_of_Cl_here_eV": {"r²SCAN": 0.0, "PBEsol": 0.0, "RPBE": 0.0}}, {"defect": "Cl in place of Cu, with one Cu vacancy", "searched": {"PET-MAD": {"starts": 20, "forms": 5, "paths": 17}, "r²SCAN": {"forms": 2, "paths": 1, "further_tops_looked_at": 3}}, "forms": [{"form": "A", "Cl": {"neighbours_A": {"Cu": [2.33, 2.33, 2.33, 2.33]}, "next_atom_beyond_those_A": 2.82, "Voronoi_volume_A3": 15.1, "from_the_nearest_Cu_site_A": 1.17, "Bader_charge_e": -0.59}, "emptiest_Cu_site_before_it_was_emptied": {"neighbours_A": {"Cu": [2.53, 2.53, 2.53, 2.53, 2.53, 2.53, 2.53, 2.53, 2.53, 2.53, 2.53, 2.53]}, "next_atom_beyond_those_A": 3.58, "Voronoi_volume_A3": 11.4}, "nearest_atom_to_that_site_now_A": 1.36, "Cl_to_that_A": 1.36, "over_the_lowest_form_eV": {"r²SCAN": 0.0}}, {"form": "B", "Cl": {"neighbours_A": {"Cu": [2.58, 2.58, 2.59, 2.59, 2.6, 2.6, 2.61, 2.62, 2.63, 2.63, 2.67, 2.68]}, "next_atom_beyond_those_A": 3.56, "Voronoi_volume_A3": 12.6, "from_the_nearest_Cu_site_A": 0.04, "Bader_charge_e": -0.61}, "emptiest_Cu_site_before_it_was_emptied": {"neighbours_A": {"Cu": [2.53, 2.53, 2.53, 2.53, 2.53, 2.53, 2.53, 2.53, 2.53, 2.53, 2.53, 2.53]}, "next_atom_beyond_those_A": 3.58, "Voronoi_volume_A3": 11.4}, "nearest_atom_to_that_site_now_A": 2.43, "Cl_to_that_A": 4.42, "over_the_lowest_form_eV": {"r²SCAN": 0.86}}], "lowest_form_over_the_lowest_state_of_Cl_here_eV": {"r²SCAN": 0.28, "PBEsol": 0.47, "RPBE": 0.24}, "main_hops": [{"hop": 1, "between_forms": ["A", "B"], "atoms_that_move_A": [["Cu", 2.44], ["Cl", 1.21]], "Cl_at_the_top": {"neighbours_A": {"Cu": [2.37, 2.4, 2.42, 2.52, 2.59, 2.71, 2.75, 2.82, 2.86, 2.86, 2.94]}, "next_atom_beyond_those_A": 3.04, "Voronoi_volume_A3": 13.3, "Bader_charge_e": -0.6}, "top_over_its_two_ends_eV": {"r²SCAN": [1.16, 0.3]}, "top_over_the_lowest_form_eV": {"r²SCAN": 1.16}}], "lowest_route_in_any_direction": {"hops_in_a_repeat": 7, "repeat_A": 2.53, "highest_hop": 1, "migration_barrier_eV": {"r²SCAN": 1.16, "PBEsol": 1.12, "RPBE": 1.01}}}, {"defect": "Cl as an interstitial, or on a site beside an interstitial Cu atom", "not_calculated": "The learned potential put this defect's forms, and any routes that it found, over 1 eV above another's."}], "at_the_boundary": [{"defect": "Cl on a site", "searched": {"PET-MAD": {"starts": 42, "forms": 26}, "r²SCAN": {"forms": 5}}, "forms": [{"form": "A", "Cl": {"height_A": 1.59, "neighbours_A": {"Cu": [2.43, 2.43, 2.43, 2.44, 2.44, 2.66, 2.67]}, "next_atom_beyond_those_A": 2.94, "Voronoi_volume_A3": 13.8, "from_the_nearest_Cu_site_A": 0.78, "Bader_charge_e": -0.63}, "over_the_lowest_form_eV": {"r²SCAN": 0.0}}, {"form": "B", "Cl": {"height_A": 0.32, "neighbours_A": {"Cu": [2.34, 2.4, 2.41, 2.41, 2.65, 2.67, 2.86, 2.86]}, "next_atom_beyond_those_A": 3.09, "Voronoi_volume_A3": 14.0, "from_the_nearest_Cu_site_A": 0.64, "Bader_charge_e": -0.61}, "over_the_lowest_form_eV": {"r²SCAN": 0.02}}, {"form": "C", "Cl": {"height_A": 0.47, "neighbours_A": {"Cu": [2.33, 2.4, 2.41, 2.48, 2.62, 2.65, 2.84, 2.85]}, "next_atom_beyond_those_A": 2.96, "Voronoi_volume_A3": 13.9, "from_the_nearest_Cu_site_A": 0.65, "Bader_charge_e": -0.61}, "over_the_lowest_form_eV": {"r²SCAN": 0.05}}], "lowest_form_over_the_lowest_state_of_Cl_here_eV": {"r²SCAN": 0.0, "PBEsol": 0.0, "RPBE": 0.0}}, {"defect": "Cl in place of Cu, with one Cu vacancy", "searched": {"PET-MAD": {"starts": 292, "forms": 230, "paths": 566}, "r²SCAN": {"forms": 25, "paths": 20, "further_tops_looked_at": 8}}, "forms": [{"form": "A", "Cl": {"height_A": 0.74, "neighbours_A": {"Cu": [2.49, 2.5, 2.52, 2.53]}, "next_atom_beyond_those_A": 2.83, "Voronoi_volume_A3": 16.3, "from_the_nearest_Cu_site_A": 1.18, "Bader_charge_e": -0.6}, "emptiest_Cu_site_before_it_was_emptied": {"height_A": 0.7, "neighbours_A": {"Cu": [2.4, 2.43, 2.52, 2.53, 2.53, 2.53, 2.53, 2.54, 2.54, 2.6, 2.6]}, "next_atom_beyond_those_A": 3.49, "Voronoi_volume_A3": 11.8}, "nearest_atom_to_that_site_now_A": 1.29, "Cl_to_that_A": 1.29, "over_the_lowest_form_eV": {"r²SCAN": 0.0}}, {"form": "B", "Cl": {"height_A": 0.28, "neighbours_A": {"Cu": [2.32, 2.33, 2.54, 2.75, 2.75]}, "next_atom_beyond_those_A": 2.92, "Voronoi_volume_A3": 16.1, "from_the_nearest_Cu_site_A": 0.99, "Bader_charge_e": -0.59}, "emptiest_Cu_site_before_it_was_emptied": {"height_A": 1.55, "neighbours_A": {"Cu": [2.4, 2.47, 2.47, 2.52, 2.52, 2.53, 2.53, 2.53, 2.56, 2.57, 2.57]}, "next_atom_beyond_those_A": 3.41, "Voronoi_volume_A3": 11.8}, "nearest_atom_to_that_site_now_A": 1.46, "Cl_to_that_A": 1.46, "over_the_lowest_form_eV": {"r²SCAN": 0.06}}, {"form": "C", "Cl": {"height_A": 0.7, "neighbours_A": {"Cu": [2.37, 2.38, 2.39, 2.41]}, "next_atom_beyond_those_A": 2.85, "Voronoi_volume_A3": 16.2, "from_the_nearest_Cu_site_A": 1.0, "Bader_charge_e": -0.6}, "emptiest_Cu_site_before_it_was_emptied": {"height_A": 0.48, "neighbours_A": {"Cu": [2.43, 2.44, 2.47, 2.52, 2.52, 2.53, 2.53, 2.53, 2.53, 2.53, 2.53]}, "next_atom_beyond_those_A": 3.5, "Voronoi_volume_A3": 11.6}, "nearest_atom_to_that_site_now_A": 1.55, "Cl_to_that_A": 1.55, "over_the_lowest_form_eV": {"r²SCAN": 0.09}}, {"form": "D", "Cl": {"height_A": 0.88, "neighbours_A": {"Cu": [2.32, 2.35, 2.42, 2.43, 2.48]}, "next_atom_beyond_those_A": 2.92, "Voronoi_volume_A3": 16.1, "from_the_nearest_Cu_site_A": 1.35, "Bader_charge_e": -0.59}, "emptiest_Cu_site_before_it_was_emptied": {"height_A": 1.18, "neighbours_A": {"Cu": [2.43, 2.46, 2.46, 2.53, 2.53, 2.57, 2.57, 2.66, 2.66, 2.76, 2.82, 2.82, 2.94]}, "next_atom_beyond_those_A": 3.51, "Voronoi_volume_A3": 12.3}, "nearest_atom_to_that_site_now_A": 1.35, "Cl_to_that_A": 1.35, "over_the_lowest_form_eV": {"r²SCAN": 0.09}}, {"form": "E", "Cl": {"height_A": 0.77, "neighbours_A": {"Cu": [2.37, 2.42, 2.44, 2.45]}, "next_atom_beyond_those_A": 2.71, "Voronoi_volume_A3": 16.3, "from_the_nearest_Cu_site_A": 1.25, "Bader_charge_e": -0.6}, "emptiest_Cu_site_before_it_was_emptied": {"height_A": 0.7, "neighbours_A": {"Cu": [2.4, 2.43, 2.52, 2.53, 2.53, 2.53, 2.53, 2.54, 2.54, 2.6, 2.6]}, "next_atom_beyond_those_A": 3.49, "Voronoi_volume_A3": 11.8}, "nearest_atom_to_that_site_now_A": 1.36, "Cl_to_that_A": 1.36, "host_atoms_well_off_their_sites": 2, "over_the_lowest_form_eV": {"r²SCAN": 0.19}}, {"form": "F", "Cl": {"height_A": 1.49, "neighbours_A": {"Cu": [2.29, 2.29, 2.35, 2.45, 2.46]}, "next_atom_beyond_those_A": 2.86, "Voronoi_volume_A3": 14.4, "from_the_nearest_Cu_site_A": 1.16, "Bader_charge_e": -0.6}, "emptiest_Cu_site_before_it_was_emptied": {"height_A": 0.37, "neighbours_A": {"Cu": [2.41, 2.41, 2.42, 2.42, 2.45, 2.46, 2.46, 2.52, 2.52, 2.53, 2.53]}, "next_atom_beyond_those_A": 3.28, "Voronoi_volume_A3": 11.0}, "nearest_atom_to_that_site_now_A": 1.3, "Cl_to_that_A": 1.3, "over_the_lowest_form_eV": {"r²SCAN": 0.34}}, {"form": "G", "Cl": {"height_A": 0.47, "neighbours_A": {"Cu": [2.39, 2.39, 2.39, 2.58, 2.58, 2.64, 2.69, 2.83, 2.84]}, "next_atom_beyond_those_A": 3.05, "Voronoi_volume_A3": 14.1, "from_the_nearest_Cu_site_A": 0.35, "Bader_charge_e": -0.6}, "emptiest_Cu_site_before_it_was_emptied": {"height_A": 0.37, "neighbours_A": {"Cu": [2.41, 2.41, 2.42, 2.42, 2.45, 2.46, 2.46, 2.52, 2.52, 2.53, 2.53]}, "next_atom_beyond_those_A": 3.28, "Voronoi_volume_A3": 11.0}, "nearest_atom_to_that_site_now_A": 2.21, "Cl_to_that_A": 2.21, "over_the_lowest_form_eV": {"r²SCAN": 0.44}}], "main_hops": [{"hop": 1, "between_forms": ["D", "E"], "atoms_that_move_A": [["Cu", 2.38], ["Cu", 1.51], ["Cu", 1.49], ["Cl", 1.11]], "Cl_at_the_top": {"height_A": 0.98, "neighbours_A": {"Cu": [2.28, 2.33, 2.35, 2.39]}, "next_atom_beyond_those_A": 2.68, "Voronoi_volume_A3": 14.4, "Bader_charge_e": -0.61}, "top_over_its_two_ends_eV": {"r²SCAN": [0.61, 0.51]}, "top_over_the_lowest_form_eV": {"r²SCAN": 0.7}}, {"hop": 2, "between_forms": ["one that isn't listed", "one that isn't listed"], "atoms_that_move_A": [["Cu", 2.54], ["Cl", 1.68]], "Cl_at_the_top": {"height_A": 0.42, "neighbours_A": {"Cu": [2.24, 2.3, 2.33, 2.35, 2.59, 2.61, 2.69, 2.7]}, "next_atom_beyond_those_A": 3.01, "Voronoi_volume_A3": 12.7, "Bader_charge_e": -0.63}, "top_over_the_lowest_form_eV": {"r²SCAN": 1.16}}, {"hop": 3, "between_forms": ["G", "F"], "atoms_that_move_A": [["Cu", 2.52], ["Cl", 2.17]], "Cl_at_the_top": {"height_A": 0.61, "neighbours_A": {"Cu": [2.27, 2.36, 2.39, 2.48, 2.5, 2.61, 2.68, 2.85]}, "next_atom_beyond_those_A": 2.9, "Voronoi_volume_A3": 13.3, "Bader_charge_e": -0.61}, "top_over_its_two_ends_eV": {"r²SCAN": [0.79, 0.88]}, "top_over_the_lowest_form_eV": {"r²SCAN": 1.22}}], "lowest_route_along_[1-10]": {"hops_in_a_repeat": 6, "repeat_A": {"[1-10]": 2.53, "[11-2]": 0.0}, "highest_hop": 1, "migration_barrier_eV": {"r²SCAN": 0.7, "PBEsol": 0.72, "RPBE": 0.62}}, "lowest_route_along_[11-2]": {"highest_hop": 3, "migration_barrier_eV": {"r²SCAN": 1.22, "PBEsol": 1.15, "RPBE": 1.08}}}, {"defect": "Cl as an interstitial, or on a site beside an interstitial Cu atom", "searched": {"PET-MAD": {"starts": 261, "forms": 118, "paths": 801}, "r²SCAN": {"forms": 16, "paths": 12, "further_tops_looked_at": 27}}, "forms": [{"form": "A", "Cl": {"height_A": 1.92, "neighbours_A": {"Cu": [2.21, 2.23, 2.27, 2.27, 2.49, 2.51, 2.6]}, "next_atom_beyond_those_A": 2.97, "Voronoi_volume_A3": 12.1, "from_the_nearest_Cu_site_A": 1.52, "Bader_charge_e": -0.65}, "host_atoms_well_off_their_sites": 2, "over_the_lowest_form_eV": {"r²SCAN": 0.0}}, {"form": "B", "Cl": {"height_A": 0.27, "neighbours_A": {"Cu": [2.35, 2.38, 2.38, 2.47, 2.65, 2.67]}, "next_atom_beyond_those_A": 2.98, "Voronoi_volume_A3": 14.6, "from_the_nearest_Cu_site_A": 0.76, "Bader_charge_e": -0.61}, "Cu_atom_farthest_off_a_site": {"height_A": 0.04, "neighbours_A": {"Cu": [2.17, 2.28, 2.29, 2.37, 2.44, 2.44, 2.51, 2.53]}, "next_atom_beyond_those_A": 2.9, "Voronoi_volume_A3": 11.3, "from_the_nearest_Cu_site_A": 1.23}, "Cl_to_that_A": 4.0, "host_atoms_well_off_their_sites": 2, "over_the_lowest_form_eV": {"r²SCAN": 0.08}}, {"form": "C", "Cl": {"height_A": 1.51, "neighbours_A": {"Cu": [2.31, 2.32, 2.53, 2.55]}, "next_atom_beyond_those_A": 2.81, "Voronoi_volume_A3": 15.0, "from_the_nearest_Cu_site_A": 0.91, "Bader_charge_e": -0.6}, "Cu_atom_farthest_off_a_site": {"height_A": 1.98, "neighbours_A": {"Cu": [2.22, 2.26, 2.31, 2.31, 2.38, 2.49, 2.51, 2.57, 2.79]}, "next_atom_beyond_those_A": 2.92, "Voronoi_volume_A3": 11.4, "from_the_nearest_Cu_site_A": 1.32}, "Cl_to_that_A": 3.69, "host_atoms_well_off_their_sites": 4, "over_the_lowest_form_eV": {"r²SCAN": 0.09}}, {"form": "D", "Cl": {"height_A": 0.28, "neighbours_A": {"Cu": [2.21, 2.23, 2.24, 2.24, 2.45]}, "next_atom_beyond_those_A": 2.83, "Voronoi_volume_A3": 12.7, "from_the_nearest_Cu_site_A": 1.52, "Bader_charge_e": -0.62}, "host_atoms_well_off_their_sites": 1, "over_the_lowest_form_eV": {"r²SCAN": 0.12}}, {"form": "E", "Cl": {"height_A": 0.19, "neighbours_A": {"Cu": [2.15, 2.24, 2.25, 2.3, 2.3]}, "next_atom_beyond_those_A": 2.68, "Voronoi_volume_A3": 11.8, "from_the_nearest_Cu_site_A": 1.34, "Bader_charge_e": -0.64}, "host_atoms_well_off_their_sites": 1, "over_the_lowest_form_eV": {"r²SCAN": 0.15}}, {"form": "F", "Cl": {"height_A": 0.76, "neighbours_A": {"Cu": [2.31, 2.42, 2.42, 2.65, 2.65, 2.85, 2.86]}, "next_atom_beyond_those_A": 3.01, "Voronoi_volume_A3": 14.8, "from_the_nearest_Cu_site_A": 0.67, "Bader_charge_e": -0.6}, "Cu_atom_farthest_off_a_site": {"height_A": 0.07, "neighbours_A": {"Cu": [2.19, 2.24, 2.36, 2.38, 2.39, 2.42, 2.5, 2.52, 2.67]}, "next_atom_beyond_those_A": 3.17, "Voronoi_volume_A3": 11.2, "from_the_nearest_Cu_site_A": 1.24}, "Cl_to_that_A": 3.48, "host_atoms_well_off_their_sites": 2, "over_the_lowest_form_eV": {"r²SCAN": 0.21}}, {"form": "G", "Cl": {"height_A": 0.16, "neighbours_A": {"Cu": [2.28, 2.29, 2.35, 2.38, 2.61, 2.74, 2.77, 2.82]}, "next_atom_beyond_those_A": 2.9, "Voronoi_volume_A3": 13.1, "from_the_nearest_Cu_site_A": 0.78, "Bader_charge_e": -0.61}, "Cu_atom_farthest_off_a_site": {"height_A": 0.05, "neighbours_A": {"Cu": [2.18, 2.22, 2.38, 2.39, 2.39, 2.4, 2.53, 2.56, 2.66]}, "next_atom_beyond_those_A": 3.07, "Voronoi_volume_A3": 11.2, "from_the_nearest_Cu_site_A": 1.3}, "Cl_to_that_A": 3.36, "host_atoms_well_off_their_sites": 2, "over_the_lowest_form_eV": {"r²SCAN": 0.8}}], "main_hops": [{"hop": 1, "between_forms": ["D", "F"], "atoms_that_move_A": [["Cu", 1.81], ["Cl", 0.9]], "Cl_at_the_top": {"height_A": 0.66, "neighbours_A": {"Cu": [2.31, 2.4, 2.43, 2.51, 2.7, 2.81, 2.87, 2.91]}, "next_atom_beyond_those_A": 2.96, "Voronoi_volume_A3": 14.4, "Bader_charge_e": -0.59}, "top_over_its_two_ends_eV": {"r²SCAN": [0.1, 0.01]}, "top_over_the_lowest_form_eV": {"r²SCAN": 0.22}}, {"hop": 2, "between_forms": ["E", "F"], "atoms_that_move_A": [["Cu", 2.15], ["Cu", 1.5], ["Cl", 1.13]], "Cl_at_the_top": {"height_A": 0.03, "neighbours_A": {"Cu": [2.17, 2.18, 2.25, 2.47, 2.56, 2.56, 2.67, 2.69]}, "next_atom_beyond_those_A": 3.09, "Voronoi_volume_A3": 12.0, "Bader_charge_e": -0.64}, "top_over_its_two_ends_eV": {"r²SCAN": [0.1, 0.04]}, "top_over_the_lowest_form_eV": {"r²SCAN": 0.25}}, {"hop": 3, "between_forms": ["D", "G"], "atoms_that_move_A": [["Cu", 2.62], ["Cl", 2.31], ["Cu", 2.27], ["Cu", 1.47]], "Cl_at_the_top": {"height_A": 0.09, "neighbours_A": {"Cu": [2.17, 2.24, 2.27, 2.34, 2.41, 2.42, 2.66]}, "next_atom_beyond_those_A": 3.06, "Voronoi_volume_A3": 12.1, "Bader_charge_e": -0.64}, "top_over_its_two_ends_eV": {"r²SCAN": [1.66, 0.97]}, "top_over_the_lowest_form_eV": {"r²SCAN": 1.77}}], "lowest_route_along_[1-10]": {"hops_in_a_repeat": 4, "repeat_A": {"[1-10]": 2.53, "[11-2]": 0.0}, "highest_hop": 2, "migration_barrier_eV": {"r²SCAN": 0.25, "PBEsol": 0.31, "RPBE": 0.21}}, "lowest_route_along_[11-2]": {"hops_in_a_repeat": 12, "repeat_A": {"[1-10]": 0.0, "[11-2]": 13.14}, "highest_hop": 3, "migration_barrier_eV": {"r²SCAN": 1.77, "PBEsol": 1.87, "RPBE": 1.55}}}], "result": {"in the perfect crystal": {"carried_in_r²SCAN_by": "Cl in place of Cu, with one Cu vacancy", "activation_energy_eV": {"r²SCAN": 1.44, "PBEsol": 1.6, "RPBE": 1.24}}, "along [1-10]": {"carried_in_r²SCAN_by": "Cl in place of Cu, with one Cu vacancy", "activation_energy_eV": {"r²SCAN": 0.89, "PBEsol": 0.99, "RPBE": 0.75}}, "along [11-2]": {"carried_in_r²SCAN_by": "Cl in place of Cu, with one Cu vacancy", "activation_energy_eV": {"r²SCAN": 1.41, "PBEsol": 1.44, "RPBE": 1.21}}, "segregation_energy_eV_negative_if_bound": {"r²SCAN": -0.75, "PBEsol": -0.6, "RPBE": -0.62}, "easiest_top_over_the_lowest_state_in_the_perfect_crystal_eV": {"r²SCAN": 0.13, "PBEsol": 0.39, "RPBE": 0.13}, "easiest_direction_less_the_perfect_crystal_eV": {"r²SCAN": -0.56, "PBEsol": -0.61, "RPBE": -0.49}, "agreement": "The methods agree on the sign. In r²SCAN, PBEsol and RPBE the activation energy is lower along the boundary. They span 0.12 eV, or 20% of the largest.", "with_the_segregation_energy_counted": {"about": "That difference plus the segregation energy is the change in the activation energy of the flux of Cl, while it's dilute and in equilibrium with the perfect crystal. A strongly bound one soon fills its sites, and then gains less.", "easiest_direction_less_the_perfect_crystal_eV": {"r²SCAN": -1.31, "PBEsol": -1.21, "RPBE": -1.12}, "agreement": "The methods agree on the sign. In r²SCAN, PBEsol and RPBE that flux has a lower activation energy along the boundary. They span 0.19 eV, or 15% of the largest."}, "log10_rates": {"about": "The common logarithm of (kT/h) exp(−E/kT), per second, with that activation energy as E. The prefactor is assumed, and entropies and correlation are left out, so it may be off by a few powers of ten.", "at_100_C": {"easiest direction": {"r²SCAN": 0.9, "PBEsol": -0.5, "RPBE": 2.8, "spread": 3.3}, "perfect crystal": {"r²SCAN": -6.6, "PBEsol": -8.7, "RPBE": -3.9, "spread": 4.8}}, "at_400_C": {"easiest direction": {"r²SCAN": 6.5, "PBEsol": 5.7, "RPBE": 7.5, "spread": 1.8}, "perfect crystal": {"r²SCAN": 2.4, "PBEsol": 1.2, "RPBE": 3.9, "spread": 2.7}}}}, "structures": {"of": "Cl in place of Cu, with one Cu vacancy, at the boundary, relaxed in r²SCAN", "cell_A": [[7.5851, 0.0, 0.0], [0.0, 13.1378, 0.0], [0.0, 6.1468, 25.0538]], "boundary_at_z_A": 12.53, "symbols": "Cu Cu Cu Cu Cu Cu Cu Cu Cu Cu Cu Cu Cu Cu Cu Cu Cu Cu Cu Cu Cu Cu Cu Cu Cu Cu Cu Cu Cu Cu Cu Cu Cu Cu Cu Cu Cu Cu Cu Cu Cu Cu Cu Cu Cu Cu Cu Cu Cu Cu Cu Cu Cu Cu Cu Cu Cu Cu Cu Cu Cu Cu Cu Cu Cu Cu Cu Cu Cu Cu Cu Cu Cu Cu Cu Cu Cu Cu Cu Cu Cu Cu Cu Cu Cu Cu Cu Cu Cu Cu Cu Cu Cu Cu Cu Cu Cu Cu Cu Cu Cu Cu Cu Cu Cu Cu Cu Cu Cu Cu Cu Cu Cu Cu Cu Cu Cu Cu Cu Cu Cu Cu Cu Cu Cu Cu Cu Cu Cu Cu Cu Cu Cu Cu Cu Cu Cu Cu Cu Cu Cu Cu Cu Cu Cu Cu Cu Cu Cu Cu Cu Cu Cu Cu Cu Cu Cu Cu Cu Cu Cu Cu Cu Cu Cu Cu Cu Cu Cu Cu Cu Cu Cu Cu Cu Cu Cu Cu Cu Cu Cu Cu Cu Cu Cu Cu Cu Cu Cu Cu Cu Cu Cu Cu Cu Cu Cu Cu Cu Cu Cu Cu Cu Cu Cu Cu Cu Cu Cu Cu Cu Cu Cu Cu Cl", "lowest_form_A": [[1.9, 10.55, 0.31], [0.63, 3.9, 0.61], [0.63, 8.4, 0.72], [0.63, 12.74, 0.75], [1.9, 6.12, 0.78], [1.9, 1.79, 0.84], [0.63, 15.67, 23.06], [1.9, 9.43, 23.23], [0.63, 18.06, 23.55], [0.63, 11.55, 23.76], [1.9, 13.73, 23.87], [0.63, 7.41, 23.9], [4.42, 10.55, 0.31], [3.16, 3.9, 0.61], [3.16, 8.4, 0.72], [3.16, 12.74, 0.75], [4.42, 6.12, 0.78], [4.42, 1.79, 0.84], [3.16, 15.67, 23.06], [4.42, 9.43, 23.23], [3.16, 18.06, 23.55], [3.16, 11.55, 23.76], [4.42, 13.73, 23.87], [3.16, 7.41, 23.9], [6.95, 10.55, 0.31], [5.69, 3.9, 0.61], [5.69, 8.4, 0.72], [5.69, 12.74, 0.75], [6.95, 6.12, 0.78], [6.95, 1.79, 0.84], [5.69, 15.67, 23.06], [6.95, 9.43, 23.23], [5.69, 18.06, 23.55], [5.69, 11.55, 23.76], [6.95, 13.73, 23.87], [5.69, 7.41, 23.9], [0.63, 9.9, 2.63], [1.9, 12.02, 2.74], [1.9, 7.66, 2.76], [1.9, 3.29, 2.78], [0.63, 5.44, 2.8], [0.63, 1.07, 2.84], [1.9, 9.15, 4.75], [0.64, 11.31, 4.79], [0.64, 6.94, 4.81], [1.9, 13.49, 4.85], [0.64, 2.55, 4.86], [1.9, 4.73, 4.86], [0.64, 8.41, 6.83], [1.9, 10.58, 6.86], [0.64, 12.77, 6.89], [1.9, 6.21, 6.88], [1.9, 1.82, 6.92], [0.64, 4.0, 6.92], [1.9, 12.05, 8.91], [1.9, 7.7, 8.9], [0.64, 9.85, 8.94], [0.63, 5.48, 8.91], [0.64, 14.23, 8.99], [1.9, 3.26, 9.0], [0.65, 11.32, 10.92], [0.64, 6.99, 10.93], [1.91, 13.5, 11.04], [1.91, 4.77, 10.91], [1.91, 9.2, 11.1], [0.6, 15.69, 11.11], [1.91, 11.85, 12.93], [0.66, 5.5, 12.89], [1.91, 7.68, 13.01], [0.64, 9.81, 13.51], [0.64, 12.76, 14.75], [1.9, 6.11, 14.88], [0.61, 15.13, 15.34], [1.91, 8.51, 15.31], [1.9, 10.9, 15.74], [0.63, 4.36, 16.01], [1.9, 13.44, 16.74], [0.64, 6.88, 16.83], [0.64, 9.28, 17.34], [1.9, 15.84, 17.38], [0.64, 11.65, 17.89], [1.9, 5.13, 18.04], [0.64, 14.16, 18.79], [1.9, 7.62, 18.87], [0.64, 16.59, 19.43], [1.9, 9.99, 19.42], [1.9, 12.38, 19.94], [0.63, 5.85, 20.07], [1.9, 14.95, 20.84], [0.63, 8.38, 21.01], [0.63, 10.76, 21.45], [1.9, 17.28, 21.51], [0.63, 13.16, 21.9], [1.9, 6.53, 22.05], [3.16, 9.9, 2.63], [4.42, 12.02, 2.74], [4.43, 7.66, 2.76], [4.43, 3.29, 2.79], [3.16, 5.44, 2.8], [3.16, 1.07, 2.84], [4.43, 9.15, 4.75], [3.16, 11.31, 4.79], [3.16, 6.94, 4.81], [4.43, 13.49, 4.86], [3.17, 2.55, 4.86], [4.43, 4.73, 4.86], [3.16, 8.41, 6.83], [4.43, 10.58, 6.85], [3.16, 12.77, 6.89], [4.43, 6.22, 6.87], [4.43, 1.82, 6.93], [3.17, 4.0, 6.92], [4.44, 12.04, 8.9], [4.43, 7.7, 8.9], [3.17, 9.85, 8.94], [3.18, 5.48, 8.91], [3.16, 14.24, 8.99], [4.44, 3.26, 9.03], [3.17, 11.32, 10.92], [3.17, 6.99, 10.93], [4.44, 13.49, 10.98], [4.43, 4.74, 10.97], [4.43, 9.2, 11.1], [3.22, 15.69, 11.12], [4.42, 11.86, 12.91], [3.15, 5.5, 12.89], [4.44, 7.69, 13.0], [4.46, 14.36, 13.23], [3.17, 9.81, 13.5], [4.46, 3.63, 13.8], [3.17, 12.76, 14.75], [4.42, 6.08, 14.86], [3.2, 15.13, 15.34], [4.43, 8.49, 15.3], [4.44, 10.88, 15.74], [3.17, 4.36, 16.01], [4.43, 13.43, 16.74], [3.17, 6.88, 16.83], [3.17, 9.28, 17.34], [4.43, 15.84, 17.39], [3.17, 11.65, 17.9], [4.44, 5.13, 18.04], [3.16, 14.16, 18.79], [4.43, 7.62, 18.87], [3.16, 16.59, 19.43], [4.43, 9.99, 19.42], [4.43, 12.38, 19.94], [3.16, 5.85, 20.07], [4.43, 14.95, 20.85], [3.16, 8.38, 21.01], [3.16, 10.76, 21.45], [4.43, 17.28, 21.51], [3.16, 13.16, 21.9], [4.42, 6.53, 22.05], [5.69, 9.9, 2.62], [6.96, 12.02, 2.75], [6.96, 7.66, 2.76], [6.96, 3.29, 2.79], [5.69, 5.44, 2.8], [5.69, 1.07, 2.84], [6.96, 9.15, 4.75], [5.69, 11.31, 4.79], [5.69, 6.94, 4.81], [6.96, 13.49, 4.86], [5.69, 2.55, 4.87], [6.96, 4.74, 4.86], [5.69, 8.41, 6.83], [6.96, 10.58, 6.85], [5.69, 12.77, 6.88], [6.96, 6.22, 6.87], [6.96, 1.82, 6.93], [5.69, 4.0, 6.94], [6.96, 12.04, 8.9], [6.96, 7.7, 8.9], [5.7, 9.84, 8.93], [5.7, 5.48, 8.93], [5.7, 14.24, 8.98], [6.95, 3.26, 9.03], [5.7, 11.31, 10.92], [5.7, 7.0, 10.92], [6.96, 13.49, 10.98], [6.97, 4.74, 10.97], [6.97, 9.2, 11.1], [5.7, 15.72, 11.44], [6.98, 11.86, 12.91], [5.7, 5.52, 12.88], [6.96, 7.69, 13.0], [6.94, 14.35, 13.23], [5.7, 9.83, 13.51], [6.93, 3.63, 13.8], [5.7, 12.76, 14.74], [6.97, 6.08, 14.86], [5.7, 15.14, 15.29], [6.96, 8.49, 15.3], [6.95, 10.88, 15.74], [5.7, 4.34, 15.98], [6.96, 13.44, 16.74], [5.7, 6.88, 16.82], [5.7, 9.27, 17.34], [6.96, 15.84, 17.39], [5.69, 11.65, 17.89], [6.95, 5.13, 18.04], [5.7, 14.16, 18.78], [6.96, 7.62, 18.87], [5.69, 16.58, 19.43], [6.96, 9.99, 19.42], [6.95, 12.38, 19.94], [5.69, 5.85, 20.08], [6.96, 14.95, 20.85], [5.69, 8.38, 21.02], [5.69, 10.76, 21.45], [6.95, 17.28, 21.51], [5.69, 13.16, 21.9], [6.95, 6.53, 22.05], [1.9, 2.52, 13.27]], "top_of_the_easiest_route_A": [[1.9, 10.55, 0.31], [0.63, 3.9, 0.61], [0.63, 8.4, 0.72], [0.63, 12.74, 0.75], [1.9, 6.12, 0.78], [1.9, 1.79, 0.84], [0.63, 15.67, 23.06], [1.9, 9.43, 23.23], [0.63, 18.06, 23.55], [0.63, 11.55, 23.76], [1.9, 13.73, 23.87], [0.63, 7.41, 23.9], [4.42, 10.55, 0.31], [3.16, 3.9, 0.61], [3.16, 8.4, 0.72], [3.16, 12.74, 0.75], [4.42, 6.12, 0.78], [4.42, 1.79, 0.84], [3.16, 15.67, 23.06], [4.42, 9.43, 23.23], [3.16, 18.06, 23.55], [3.16, 11.55, 23.76], [4.42, 13.73, 23.87], [3.16, 7.41, 23.9], [6.95, 10.55, 0.31], [5.69, 3.9, 0.61], [5.69, 8.4, 0.72], [5.69, 12.74, 0.75], [6.95, 6.12, 0.78], [6.95, 1.79, 0.84], [5.69, 15.67, 23.06], [6.95, 9.43, 23.23], [5.69, 18.06, 23.55], [5.69, 11.55, 23.76], [6.95, 13.73, 23.87], [5.69, 7.41, 23.9], [0.64, 9.88, 2.63], [1.91, 12.01, 2.74], [1.91, 7.65, 2.76], [1.91, 3.28, 2.78], [0.64, 5.43, 2.79], [0.64, 1.06, 2.84], [1.92, 9.12, 4.75], [0.65, 11.29, 4.79], [0.66, 6.92, 4.8], [1.92, 13.46, 4.85], [0.66, 2.53, 4.85], [1.92, 4.72, 4.84], [0.66, 8.38, 6.83], [1.92, 10.54, 6.85], [0.66, 12.73, 6.88], [1.93, 6.19, 6.86], [1.93, 1.78, 6.9], [0.67, 3.98, 6.89], [1.93, 11.98, 8.91], [1.93, 7.66, 8.9], [0.66, 9.8, 8.93], [0.66, 5.45, 8.89], [0.68, 14.19, 8.96], [1.94, 3.22, 8.97], [0.67, 11.24, 10.94], [0.66, 6.93, 10.93], [1.98, 13.42, 10.96], [1.92, 4.72, 10.89], [1.94, 9.14, 11.08], [0.69, 15.61, 11.12], [1.91, 11.84, 12.94], [0.64, 5.46, 12.9], [1.91, 7.64, 13.0], [1.72, 14.28, 13.17], [0.64, 9.78, 13.44], [0.61, 12.79, 14.76], [1.89, 6.13, 14.89], [0.6, 15.13, 15.35], [1.9, 8.53, 15.28], [1.89, 10.92, 15.71], [0.62, 4.36, 16.04], [1.89, 13.45, 16.75], [0.62, 6.9, 16.82], [0.63, 9.29, 17.32], [1.88, 15.85, 17.41], [0.63, 11.64, 17.88], [1.88, 5.16, 18.08], [0.63, 14.16, 18.8], [1.89, 7.64, 18.87], [0.63, 16.6, 19.45], [1.89, 9.99, 19.41], [1.89, 12.38, 19.94], [0.63, 5.87, 20.09], [1.89, 14.96, 20.86], [0.63, 8.38, 21.01], [0.62, 10.76, 21.45], [1.9, 17.29, 21.52], [0.63, 13.16, 21.9], [1.89, 6.54, 22.06], [3.17, 9.88, 2.63], [4.43, 12.01, 2.74], [4.44, 7.66, 2.76], [4.44, 3.28, 2.78], [3.17, 5.43, 2.79], [3.17, 1.06, 2.84], [4.45, 9.13, 4.75], [3.18, 11.29, 4.79], [3.18, 6.92, 4.8], [4.44, 13.46, 4.85], [3.18, 2.53, 4.85], [4.45, 4.72, 4.84], [3.19, 8.38, 6.83], [4.45, 10.56, 6.87], [3.19, 12.73, 6.89], [4.46, 6.19, 6.86], [4.46, 1.78, 6.9], [3.2, 3.97, 6.9], [4.46, 12.02, 8.95], [4.46, 7.66, 8.9], [3.2, 9.81, 8.94], [3.2, 5.45, 8.89], [3.22, 14.18, 8.97], [4.48, 3.22, 8.95], [3.21, 11.27, 10.95], [3.2, 6.93, 10.92], [4.52, 13.5, 11.15], [4.46, 4.67, 10.92], [4.47, 9.14, 11.08], [3.23, 15.62, 11.01], [4.43, 11.84, 12.97], [3.17, 5.5, 12.88], [4.45, 7.63, 12.99], [4.75, 15.66, 13.16], [3.17, 9.78, 13.44], [3.15, 12.83, 14.73], [4.42, 6.12, 14.88], [3.2, 15.15, 15.4], [4.43, 8.53, 15.28], [4.41, 10.92, 15.7], [3.16, 4.42, 16.11], [4.42, 13.45, 16.76], [3.16, 6.91, 16.83], [3.16, 9.3, 17.32], [4.43, 15.86, 17.43], [3.15, 11.65, 17.89], [4.43, 5.16, 18.07], [3.16, 14.17, 18.8], [4.42, 7.64, 18.87], [3.16, 16.6, 19.45], [4.42, 9.99, 19.41], [4.42, 12.38, 19.94], [3.16, 5.87, 20.08], [4.42, 14.96, 20.86], [3.16, 8.38, 21.01], [3.15, 10.76, 21.45], [4.42, 17.29, 21.52], [3.16, 13.16, 21.9], [4.42, 6.54, 22.06], [5.7, 9.88, 2.63], [6.96, 12.01, 2.74], [6.96, 7.66, 2.76], [6.96, 3.28, 2.78], [5.7, 5.43, 2.79], [5.7, 1.06, 2.84], [6.97, 9.13, 4.75], [5.71, 11.29, 4.79], [5.71, 6.92, 4.8], [6.97, 13.46, 4.85], [5.71, 2.53, 4.85], [6.98, 4.72, 4.85], [5.72, 8.38, 6.83], [6.98, 10.55, 6.86], [5.72, 12.73, 6.89], [6.98, 6.19, 6.86], [6.98, 1.78, 6.91], [5.72, 3.98, 6.9], [7.0, 12.0, 8.92], [6.98, 7.66, 8.91], [5.72, 9.82, 8.94], [5.73, 5.44, 8.9], [5.74, 14.18, 8.98], [7.01, 3.23, 8.96], [5.72, 11.27, 10.96], [5.72, 6.91, 10.93], [7.05, 13.42, 10.99], [7.0, 4.67, 10.96], [6.98, 9.13, 11.08], [5.81, 15.64, 11.04], [6.95, 11.85, 12.95], [5.66, 5.38, 12.9], [6.96, 7.63, 12.99], [6.82, 14.41, 13.19], [5.7, 9.77, 13.44], [6.91, 3.62, 13.92], [5.66, 12.83, 14.75], [6.95, 6.06, 14.86], [5.71, 15.15, 15.37], [6.96, 8.49, 15.28], [6.93, 10.9, 15.69], [5.67, 4.36, 16.03], [6.94, 13.43, 16.77], [5.69, 6.89, 16.82], [5.69, 9.29, 17.32], [6.96, 15.85, 17.43], [5.67, 11.64, 17.89], [6.94, 5.15, 18.07], [5.68, 14.17, 18.8], [6.95, 7.63, 18.87], [5.69, 16.6, 19.45], [6.95, 9.99, 19.4], [6.95, 12.38, 19.94], [5.68, 5.87, 20.09], [6.95, 14.95, 20.86], [5.69, 8.38, 21.01], [5.68, 10.76, 21.45], [6.95, 17.29, 21.52], [5.69, 13.16, 21.89], [6.95, 6.54, 22.06], [2.62, 3.26, 13.5]]}, "notes_on_the_results": {"doubts": ["For Cl in place of Cu, with one Cu vacancy, at the boundary: in this narrow cell it can travel through its periodic image, by a closed row of displaced atoms or by leaving a part of itself behind, which is no lone defect's route. Such forms, and the hops whose proposed paths do so, were set aside. ", "For Cl in place of Cu, with one Cu vacancy, at the boundary: its highest hop along [1-10] moves 4 atoms at once, by 6.5 Å in all, in a cell only 7.6 Å wide, so its barrier may depend on that width.", "For Cl as an interstitial, or on a site beside an interstitial Cu atom, at the boundary: in this narrow cell it can travel through its periodic image, by a closed row of displaced atoms or by leaving a part of itself behind, which is no lone defect's route. Such forms, and the hops whose proposed paths do so, were set aside, though one such form lies 0.07 eV lower in r²SCAN, at the relaxations' settings. ", "For Cl as an interstitial, or on a site beside an interstitial Cu atom, at the boundary: its highest hop along [11-2] moves 4 atoms at once, by 8.7 Å in all, in a cell only 7.6 Å wide, so its barrier may depend on that width."]}, "run_times": ["search for forms and paths on the learned potential PET-MAD, 32 runs (107 to 217 atoms): 2 to 2,799 s each on 8 vCPUs (AMD EPYC, Intel Xeon).", "search for forms and paths on the learned potential PET-MAD, 4 runs (215 to 217 atoms): 1,898 to 10,525 s each on 16 vCPUs (AMD EPYC, Intel Xeon).", "force constants on the learned potential PET-MAD, from which DFT's optimiser starts, 33 runs (215 to 217 atoms): 59 to 429 s each on 8 vCPUs (AMD EPYC, Intel Xeon).", "r²SCAN relaxations of forms, paths and saddles in the DFT code, 43 runs (215 to 217 atoms): 11 to 146 s each on one H100.", "r²SCAN single point, with a search for lower electronic states, in the DFT code, 27 runs (107 to 217 atoms): 32 to 89 s each on one H100.", "PBEsol stresses of the perfect crystal, for its lattice, in the DFT code (1 atoms): 4 s on 16 vCPUs (AMD EPYC).", "PBEsol single point, with a search for lower electronic states, in the DFT code, 9 runs (215 to 217 atoms): 28 to 42 s each on one H100.", "RPBE stresses of the perfect crystal, for its lattice, in the DFT code (1 atoms): 5 s on 16 vCPUs (AMD EPYC).", "RPBE single point, with a search for lower electronic states, in the DFT code, 9 runs (215 to 217 atoms): 31 to 37 s each on one H100.", "r²SCAN relaxations of forms, paths and saddles in the DFT code (217 atoms): 6,247 s on 16 vCPUs (Intel Xeon 6975P-C).", "r²SCAN single point, with a search for lower electronic states, in the DFT code (216 atoms): 69 s on one H200.", "PBEsol single point, with a search for lower electronic states, in the DFT code (216 atoms): 311 s on 32 vCPUs (AMD EPYC).", "RPBE single point, with a search for lower electronic states, in the DFT code (216 atoms): 420 s on 32 vCPUs (AMD EPYC).", "r²SCAN relaxations of forms, paths and saddles in the DFT code, 5 runs (107 to 108 atoms): 131 to 845 s each on 8 vCPUs (AMD EPYC, Intel Xeon).", "PBEsol single point, with a search for lower electronic states, in the DFT code, 4 runs (107 to 108 atoms): 364 to 733 s each on 8 vCPUs (AMD EPYC, Intel Xeon).", "RPBE single point, with a search for lower electronic states, in the DFT code, 4 runs (107 to 108 atoms): 389 to 1,819 s each on 8 vCPUs (AMD EPYC, AMD EPYC 9755, Intel Xeon).", "r²SCAN single point, with a search for lower electronic states, in the DFT code (108 atoms): 371 s on 16 vCPUs (AMD EPYC)."]}